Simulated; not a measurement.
{"formula": "SrTcO3", "space_group": "Pnma", "property": "magnetic ground state among collinear orders", "method": {"name": "r²SCAN", "program": "dft", "known_error": "On insulators without a U in our tests, it told rightly whether a magnet has a net moment or is an antiferromagnet in 124 of 135, missed measured ordered moments by 0.4 μB on average, and gave an order to 9 of 22 that really have none. Its competing phases and elements may have used one too. Put on one zero, their energies agreed within 0.13 meV per atom in nine of ten, but about one magnetic run in fifty ended in another state."}, "notes": ["The moments are spins alone, and a site's is that within a sphere whose radius is about 0.4 of its atom's shortest bond. That holds only a third to three quarters of a 4d or 5d ion's spin."], "caution": "Some of these results are doubtful; see the notes after them.", "values": {"magnetic_order": "antiferromagnetic", "kind_of_order_is_decided_in_this_method": true, "net_moment_μB_per_formula_unit": 0.0, "site_moments_μB": {"Tc": [1.49, -1.49]}, "list_of_orders": [{"order": "the ground state's order (spins opposed in all of the Tc–Tc pairs at 3.97 Å and none at 5.62 Å)", "energy_meV_per_magnetic_atom": -312}, {"order": "spins opposed in 5/6 of the Tc–Tc pairs at 3.97 Å and 1/3 at 5.62 Å", "energy_meV_per_magnetic_atom": -270}, {"order": "spins opposed in 2/3 of the Tc–Tc pairs at 3.97 Å and half at 5.62 Å", "energy_meV_per_magnetic_atom": -231}, {"order": "spins opposed in 2/3 of the Tc–Tc pairs at 3.97 Å and 2/3 at 5.62 Å", "energy_meV_per_magnetic_atom": -229}, {"order": "parallel spins", "energy_meV_per_magnetic_atom": 0}]}, "structure": {"cell": {"a": 5.58, "b": 7.903, "c": 5.611}, "sites": [["Sr", "4c", 0.0148, 0.25, 0.4976], ["Tc", "4a", 0, 0, 0], ["O", "4c", 0.4962, 0.25, 0.5498], ["O", "8d", 0.2283, 0.5258, 0.7284]], "relaxed_in": "r²SCAN", "starting_structure": "a calculated one from the Materials Project"}, "measured": ["The measured magnetic order is antiferromagnetic, in a G-type pattern, by neutron diffraction, on a powder (Rodriguez et al., Physical Review Letters, 2011).", "The measured ordered moment of its Tc atoms is 2.13 μB, at a low temperature (quoted by Okamoto et al., arXiv:1703.04926, 2017).", "A real order can be non-collinear, or repeat over a longer distance than any of the few arrangements that are calculated.", "An ordered moment that is measured by neutrons includes the orbital part, and in an antiferromagnet is lowered by zero-point fluctuations of the spins, while a calculated one is the spin within a sphere."], "ground_state": {"method": "r²SCAN", "program": "dft", "energy_above_hull_meV_per_atom": 0}, "notes_on_the_results": {"notes": ["By their coarse meshes of k-points, the list's energies can be several meV off.", "Spins are opposed in all of the Tc–Tc pairs at 3.95 Å and in none at 5.59 Å. The spins form alternating (011) layers, 2.3 Å apart. The pairs that O bridges at over 140° are Tc–O–Tc at 3.95 Å (164 to 165°), all opposed.", "This is the lowest state found from 18 collinear starts. The list's distances and energies, per Tc, are from rougher runs with fewer k-points, on the structure relaxed from parallel spins. With the two compared states relaxed and with the full k-points, this state lies 349 meV per Tc below parallel spins. The list leaves out further states, from −182 up. In the list, the state at 0 is a metal.", "Without a U, the gap in r²SCAN of a compound with moments on an open d shell can be several times too narrow."]}}